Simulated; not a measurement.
{"material": "amorphous Si₅₈Al₁₅B₁₄Sr₁₃ oxynitride with 50% N", "nominal_atomic_percent": {"Al": 6.3, "B": 5.88, "N": 28.99, "O": 28.99, "Si": 24.37, "Sr": 5.46}, "how_its_cells_were_made": "The learned potential PET-MAD-S 1.6 cooled 6 melts of about 100 atoms (starting temperature 3900 to 4300 K) at 110 to 120 K/ps, with its pressure corrected to DFT's, to 45% of their starting temperature, and then to 300 K in a few ps. VASP, in r²SCAN+rVV10 without spin, then relaxed each glass's atoms and volume at 0 K. Springs kept the hot anions from pairing. So fast a quench leaves more disorder than a real glass has, and the composition may really crystallise or unmix.", "cell": "Number 4 of 6. One cell's values scatter about the glass's.", "atoms_in_the_cell": {"Al": 6, "B": 5, "N": 29, "O": 29, "Si": 25, "Sr": 6}, "structure": {"method": "A learned potential's quench, last relaxed in r²SCAN+rVV10 by our DFT code.", "cubic_cell_side_angstrom": 10.754, "positions_angstrom": {"Al": [[4.58, 3.41, 3.01], [0.33, 7.14, 4.95], [1.96, 7.08, 9.04], [6.96, 10.09, 1.8], [0.25, 0.16, 0.59], [2.02, 8.53, 6.54]], "B": [[7.41, 3.56, 5.33], [1.34, 8.19, 0.69], [1.08, 2.29, 6.13], [9.49, 9.0, 6.49], [2.4, 1.78, 2.17]], "N": [[3.82, 7.41, 3.83], [9.21, 8.47, 3.36], [5.76, 4.47, 2.02], [4.01, 2.96, 6.82], [10.42, 5.67, 5.78], [7.02, 0.76, 0.62], [1.48, 3.69, 6.35], [5.17, 10.42, 9.74], [2.47, 9.98, 5.4], [6.16, 3.4, 6.06], [0.99, 7.65, 3.36], [2.03, 6.61, 5.8], [2.72, 0.66, 3.09], [0.29, 4.02, 1.68], [4.63, 6.01, 6.51], [2.89, 3.11, 2.3], [8.39, 5.93, 2.16], [1.3, 5.49, 8.37], [7.77, 0.02, 3.35], [9.72, 1.48, 0.79], [0.32, 3.12, 9.78], [8.64, 5.88, 8.21], [5.2, 9.62, 2.39], [3.93, 8.65, 6.98], [0.05, 10.38, 3.72], [5.41, 1.69, 3.4], [1.36, 1.59, 7.43], [0.45, 9.22, 1.17], [6.47, 7.19, 3.21]], "O": [[2.23, 4.89, 0.13], [1.37, 1.53, 1.21], [7.83, 2.23, 4.9], [2.43, 5.64, 2.58], [1.56, 8.53, 8.2], [3.79, 7.02, 9.03], [4.08, 4.67, 4.58], [7.3, 4.58, 4.24], [0.99, 7.3, 10.51], [5.42, 9.25, 4.93], [7.63, 8.55, 1.18], [4.21, 0.98, 1.11], [2.82, 3.29, 9.03], [6.41, 1.59, 7.93], [4.75, 0.54, 6.29], [0.71, 0.36, 9.67], [7.83, 3.43, 0.21], [8.89, 9.96, 5.74], [9.38, 1.48, 8.33], [8.75, 8.61, 7.63], [7.94, 2.53, 2.51], [2.64, 8.0, 1.3], [7.89, 6.76, 6.01], [0.93, 1.69, 4.93], [6.26, 5.36, 10.21], [10.71, 8.46, 6.1], [6.29, 7.63, 8.13], [5.43, 2.72, 10.5], [8.54, 4.0, 6.18]], "Si": [[6.9, 5.44, 2.91], [9.09, 10.05, 4.1], [1.11, 5.32, 6.66], [3.61, 6.29, 5.12], [7.12, 1.57, 3.6], [4.78, 4.33, 6.1], [0.15, 2.68, 0.7], [5.42, 1.96, 6.76], [8.13, 1.98, 0.98], [8.03, 7.56, 2.48], [1.58, 0.23, 4.32], [1.62, 4.25, 9.52], [0.15, 1.61, 8.74], [5.41, 1.0, 10.7], [1.95, 4.39, 1.69], [4.68, 7.32, 7.68], [4.42, 0.43, 2.63], [2.53, 2.89, 7.5], [7.8, 7.23, 7.61], [4.18, 9.84, 5.82], [6.18, 4.06, 0.38], [2.5, 7.24, 2.75], [8.92, 5.54, 6.54], [5.27, 8.36, 3.57], [0.05, 8.91, 2.79]], "Sr": [[5.31, 7.67, 0.14], [9.72, 3.84, 3.77], [9.49, 5.69, 10.7], [2.99, 10.49, 8.76], [7.49, 10.5, 8.77], [7.76, 3.4, 8.47]]}}, "density": {"method": "The volume that VASP's r²SCAN+rVV10 gave after the learned potential's quench.", "known_error": "It was 4% from the measured density (root mean square) in 45 oxide glasses and dense films.", "g_per_cm3": 3.09}, "thermal_conductivity": {"method": "Calculated by the harmonic theory of Allen and Feldman, in r²SCAN+rVV10 without spin, by our plane-wave PAW DFT code. That relaxed the cell's atoms again at its volume, to 0.003 eV/Å, and found its force constants by perturbation theory, at 500 eV and Γ. They were interpolated to 4×4×4 wavevectors, with the long-ranged forces of the Born charges. A mode's diffusivity sums its couplings to the others by the heat flux, and we gave that sum's delta function a Gaussian's standard deviation of 1.6 meV, which is four spacings of the lower half of the modes. The modes have Bose–Einstein statistics, and the structure is frozen at every temperature. Anharmonicity, the long free paths of sound waves, any electrons' heat and a film's interfaces are left out.", "known_error": "It usually reads low, and it failed its check on films. For about 55 bulk oxide glasses at room temperature, it gave a median 0.8 of the measured value, and 0.65 to 1.1 for eight in ten. About a quarter of those were measured as diffusivities, which we multiplied by our own heat capacities. For 19 oxide and nitride films the median was 0.8 too, but that range was 0.5 to 1.6, and it predicted the changes between one laboratory's films no better than assuming none. In–Zn and In–Ga–Zn oxides read 0.45 to 0.75, and no oxide of Hf or Zr could be checked. Other temperatures are nearly unchecked, and the cold values can be much lower still, as Si₃N₄'s was at 100 K.", "at_300_k_w_per_m_k": 0.879, "along_x_y_and_z_at_300_k_w_per_m_k": [0.849, 1.04, 0.745], "by_temperature_w_per_m_k": {"100 K": 0.372, "150 K": 0.555, "200 K": 0.694, "250 K": 0.799, "300 K": 0.879, "400 K": 0.989, "500 K": 1.06, "600 K": 1.1}}, "dielectric_response": {"method": "Perturbation theory in r²SCAN+rVV10 by our DFT code, on a shifted 2×2×2 mesh, with the ions' part from the harmonic modes at Γ. One soft mode can dominate that part in a cell.", "known_error": "These weren't themselves checked against measurements. In 356 oxide cells both constants were a median 2% above those of a method in VASP, whose static constant erred by about 25% against measured oxides. That one was 1.6 to 1.8 times too high for five of nine films with much La or Zr, and only 0.4 to 0.6 of the four highest measured constants, those of Nb₂O₅, SrTa₂O₆, LaLuO₃ and a bismuth borate.", "electronic_dielectric_constant": 3.22, "static_dielectric_constant": 9.36, "mean_born_charges_e": {"Al": 2.69, "B": 2.31, "N": -2.23, "O": -1.89, "Si": 3.06, "Sr": 2.5}}, "run_times": ["r²SCAN+rVV10 relaxation, perturbation theory with a field and Allen–Feldman sums in our DFT code (100 atoms): 355 s on 16 vCPUs (AMD EPYC)."]}